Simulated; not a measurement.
{"formula": "ZnSiN2", "space_group": "Pna2_1", "property": "point defect", "of": {"defect": "O on N's site", "site": ["N", "4a", 0.0555, 0.5988, 0.3469]}, "method": {"name": "r²SCAN supercell at one k-point, searched from several starting structures in PBEsol, corrected for its size, and set against HSE06's band edges, with the energies of the states that are stable or nearly so from a larger supercell of 160 atoms", "program": "VASP 6.6.1, with our DFT code for the band edges and the permittivity, and pydefect 0.10.1 for the correction", "known_error": "Twenty donors' levels were 0.15 eV from measured ones on average, but the seven deeper than 0.1 eV were 0.4 off and the worst 1.4; formation energies were 0.5 eV off for Schottky and Frenkel pairs, nearly all in halides, and a like calculation of neutral oxygen vacancies was 0.8 eV off; those tests had no larger supercell."}, "notes": ["Only the nearest neighbours are listed, so longer bonds may be left out. An element's sites are numbered in the order in which the structure lists them. HSE06 often makes so wide a gap too narrow, by a few tenths of an eV or, in the widest, by over 2 eV, so levels may lie further from one edge or both than is given, and one just inside the true gap may be missed. The edges' error also passes into the formation energies of charged states, and of those with a shallow or localised carrier.", "The remaining notes are on the crystal's structure and ground state.", "The gap in r²SCAN is typically 20 to 30% too narrow, by our tests."], "caution": "Some of these results are doubtful; see the notes after them.", "structure": {"cell": {"a": 5.235, "b": 6.254, "c": 5.022}, "sites": [["Zn", "4a", 0.0836, 0.1245, 0], ["Si", "4a", 0.0727, 0.6251, 0.001], ["N", "4a", 0.0555, 0.5988, 0.3469], ["N", "4a", 0.1077, 0.1519, 0.4055]], "relaxed_in": "r²SCAN", "starting_structure": "a calculated one from the Materials Project"}, "values": {"host_band_gap_eV": 4.85, "stable_charges": [1, -1], "further_charges_may_be_stable": true, "transition_levels": [{"charges": "+1/-1", "above_valence_band_eV": 4.67, "below_conduction_band_eV": 0.18}], "formation_energy_with_fermi_level_at_valence_band_top_eV": {"+1": -1.95, "-1": 7.39}, "formation_energy_with_fermi_level_in_mid_gap_eV": 0.48, "growth_for_these_energies": {"favours_the_defect": "most", "chemical_potentials_from_elements_at_0_K_eV": {"O": -3.63, "N": -1.03}, "in_equilibrium_with": ["elemental Zn", "solid SiO₂ from the Materials Project"]}}, "ground_state": {"method": "r²SCAN", "program": "our DFT code", "energy_above_hull_meV_per_atom": 0, "magnetic_order": "none"}, "notes_on_the_results": {"notes": ["Charges from +1 to −1 were calculated, in a supercell of 64 atoms whose images lie 9.6 Å apart. There, at one mean-value k-point, away from Γ, VASP relaxed 31 defect structures with PBEsol, and then, with r²SCAN, the best at each charge that the defect held. A relaxation stops, often at its first step in the second functional, once it is predicted to gain under 4 meV more in the first or 8 meV in the second, and that gain is counted. One that runs out of steps may have up to 50 meV left. The size correction (after Kumagai and Oba) uses a static permittivity of 9.0 to 9.8 by axis. Each of two sites of N had its own search through the charges. The numbers here are for the site N1, on which the defect costs least in PBEsol at a charge of +1.", "Aligned by the mean electrostatic potential, HSE06's valence-band top lies 0.70 eV below r²SCAN's, and its conduction-band bottom 0.24 eV above r²SCAN's, whose gap is 3.91 eV with the supercell's settings. Unless it is said below, a deep level stays put while those edges move, so its depth changes by that edge's shift.", "With r²SCAN, VASP also relaxed the states that are stable or nearly so in a larger supercell, of 160 atoms whose images lie 12.5 Å apart, and corrected them likewise. That changed their energies by 0.00 eV at +1 and +0.03 eV at −1. The results include those changes, while the structures and any other state's energy are the first cell's. Counting from the valence-band top, the first cell alone gave (+1/−1) unsettled at 4.66 eV.", "The level (+1/−1) is where those two charges cross, but the charge 0 may be stable between them, since the search for a trapped electron found only one that has at most a quarter of its orbital on any one atom, and whose depth this method can't give. Such a carrier can still be a small polaron that one atom shares with its neighbours. By r²SCAN or r²SCAN+rVV10, with the self-interaction taken out, most that we examined had over two thirds of their orbital on seven atoms. The charge of −1 may not be stable at all, since the state at a charge of 0 may lie lower.", "At a charge of +1, it has 2 Si at 1.75 Å and 2 Zn at 2.24 Å, where N had 2 Si at 1.74 Å and 2 Zn at 2.04 Å. At a charge of −1, it has 2 Si at 1.65 to 1.78 Å and 1 Zn at 2.09 Å, where N had 2 Si at 1.74 Å and 2 Zn at 2.04 Å (of which 1 Zn is now 2.69 Å away), and lies 0.8 Å off the site.", "The levels on the other site are only for information, and are from r²SCAN's energies in the first supercell, counted from HSE06's valence-band top. On N2 it costs 0.02 eV more in mid-gap, and has (+1/0) at 4.56 eV.", "These further numbers aren't settled. A state at a charge of 0 isn't counted, since a carrier might trap itself more deeply. If it is counted, then by r²SCAN's own states, at +1, 0 and −1, the metastable (+1/0) lies 0.13 eV below the conduction-band bottom. At a charge of 0 the search for a trapped electron found one that is bound by 0.38 eV, but only 24% of it lies on its leading atom. The distortion that traps the electron costs 1.15 eV, so that its light would peak at 3.32 eV.", "N₂ and O₂ are taken as no richer than at 1000 K and 1 bar, and all else is at 0 K. With the Fermi level less than 1.95 eV above the valence-band top its energy is below zero, so it would form until it had pushed the Fermi level back."]}, "run_times": {"this_property": ["Our DFT code, r²SCAN single point (16 atoms, 72 k-points): 8 s on 4 vCPUs (Intel Xeon 6975P-C).", "Our DFT code, HSE06 single point with band energies (16 atoms, 36 k-points, bands at 8 k-points): 66 s on 16 vCPUs (AMD EPYC).", "Our DFT code, r²SCAN single point with band energies (16 atoms, 108 k-points, bands at 4 k-points): 10 s on 4 vCPUs (AMD EPYC).", "Our DFT code, r²SCAN DFPT Γ-point phonons, permittivity and Born charges with their ground state (16 atoms, 72 k-points, further k-points of its own for the field's response): 4 s on one H100 GPU.", "pydefect, finite-size charge corrections, 39 runs: 2 to 4 s each on 4 vCPUs, summing to 92 s.", "Its runs, timed or not, include those on the perfect crystal, and any on an element, but not those behind its hull of competing phases."]}}